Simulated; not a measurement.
{"material": "amorphous Y₄₅Hf₂₁Si₂₀La₁₄ oxide", "family": "amorphous high-κ oxides", "design": {"base": "Y", "second": "Si", "second_percent": 20, "third": "La", "third_percent": 14, "fourth": "Hf", "fourth_percent": 21, "nitrogen": 0}, "nominal_atomic_percent": {"Hf": 7.76, "La": 5.18, "O": 63.03, "Si": 7.39, "Y": 16.64}, "method": "One cell of this glass, which learned potentials quenched from the melt and DFT then relaxed. One cell's values scatter about the glass's. Springs kept the hot anions from pairing. So fast a quench leaves more disorder than a real glass has, and the composition may really crystallise or unmix. VASP then calculated the cells in r²SCAN+rVV10 at one k-point, without spin. A cell counts as relaxed if no force is over 0.15 eV/Å. A learned potential proposes how the ions follow a strain or a field, and directions in which it slides are pinned. That can leave one cell's modulus a fifth too high. The moduli are Voigt's averages, an upper bound. Neighbours are counted within 1.32 times the cation's usual distance to its three nearest anions, and their means are over the cations. The mean bond length averages each kind of bond's median. The formation energy is from the elements' crystals and molecules, whose runs had their own cutoff and k-meshes, with no correction. The electrons' responses are plain r²SCAN's. The spectrum is of independent electrons on a finer mesh, with the empty bands raised by HSE06's shift. Tauc's line is fitted where α is 30,000 to 200,000 per cm, and no gap is given where it ends well below the cells' lowest transitions. The index is at 633 nm, from ε∞ in a finite field, with that spectrum's dispersion.", "check_against_measurements": {"summary": "Against measurements on dense films and bulk glasses of oxides and oxynitrides, this method's mean error, and its root-mean-square error in a change, were: density 1% low and 5% (45 cases); Young's modulus 18% low and 21% (29 cases); index 1% high and 3% (34 cases); dielectric constant κ 3% low and 37% (76 cases); Tauc gap 13% low and 23% (31 cases, and 1 with no value). Over amorphous materials of all sorts, they were 1% high and 2% for 50 bond lengths, and 1% high and 13% for 53 coordination numbers. No formation energy or thermal conductivity was compared.", "properties": {"density": {"bar": "met", "least_change_taken_as_resolved": "12%"}, "Young's modulus": {"bar": "missed, with an error in a change of 21% (23% among films), against a bar of 11% and 64% for predicting no change", "least_change_taken_as_resolved": "26%"}, "refractive index": {"bar": "missed, with an error in a change of 4.1% among films, against a bar of 3.5% and 19% for predicting no change", "least_change_taken_as_resolved": "7%"}, "dielectric constant κ": {"bar": "missed, with an error in a change of 37% (45% among films), against a bar of 15% and 90% for predicting no change", "least_change_taken_as_resolved": "57%"}, "Tauc gap": {"bar": "missed, with an error in a change of 23%, against a bar of 9% and 39% for predicting no change", "least_change_taken_as_resolved": "26%"}, "mean bond length": {"bar": "missed, with an error in a change of 2.7% among films, against a bar of 2% and 22% for predicting no change", "least_change_taken_as_resolved": "4%"}, "mean coordination number": {"bar": "missed, with an error in a change of 13% (15% among films), against a bar of 10% and 69% for predicting no change", "least_change_taken_as_resolved": "17%"}}}, "atoms_in_the_cell": {"Hf": 8, "La": 6, "O": 63, "Si": 7, "Y": 16}, "density_g_per_cm3": 5.877, "youngs_modulus_gpa": 84.103, "mean_coordination": 5.838, "mean_bond_length_angstrom": 2.187, "formation_energy_ev_per_atom": -3.642, "static_dielectric_constant": 15.872, "refractive_index": 1.942, "tauc_gap_ev": 5.678, "bulk_modulus_gpa": 91.686, "shear_modulus_gpa": 31.216, "electronic_dielectric_constant": 3.676, "hse06_gap_between_levels_at_gamma_ev": 5.005, "failures": [], "structure_from_the_learned_potential": {"cubic_cell_side_angstrom": 11.188, "positions_angstrom": {"Hf": [[8.779, 8.65, 5.732], [9.029, 9.888, 2.316], [3.027, 0.093, 6.122], [0.698, 3.903, 2.644], [5.353, 4.526, 10.36], [0.541, 9.569, 5.076], [6.661, 9.413, 8.064], [3.943, 1.65, 3.564]], "La": [[8.133, 0.964, 5.271], [3.115, 1.929, 11.156], [3.543, 7.137, 8.111], [7.773, 6.244, 8.411], [5.374, 4.764, 2.569], [5.378, 8.434, 0.184]], "O": [[1.832, 8.571, 9.584], [10.589, 7.871, 5.555], [7.812, 9.803, 0.701], [4.469, 6.411, 10.125], [5.163, 2.534, 10.09], [5.517, 2.087, 2.446], [2.277, 8.682, 1.037], [6.716, 5.108, 0.439], [3.033, 6.216, 6.121], [3.884, 4.175, 0.592], [11.07, 9.716, 3.11], [10.525, 2.118, 7.58], [3.013, 0.014, 8.27], [7.547, 0.076, 3.055], [1.481, 4.09, 6.976], [10.114, 4.203, 1.718], [4.336, 6.898, 1.785], [0.427, 6.967, 8.017], [7.666, 6.738, 5.671], [1.499, 7.801, 4.046], [3.062, 1.982, 5.675], [5.739, 7.443, 7.132], [5.239, 7.847, 4.552], [4.749, 0.214, 4.861], [7.078, 9.934, 6.148], [2.112, 5.03, 9.406], [9.4, 2.681, 4.919], [8.478, 8.425, 7.746], [8.123, 2.037, 8.454], [6.954, 8.173, 9.729], [9.945, 0.519, 1.769], [1.682, 5.55, 2.302], [5.611, 5.311, 5.284], [2.397, 10.291, 4.428], [1.719, 8.878, 6.905], [7.785, 1.493, 11.024], [6.67, 2.736, 5.906], [9.997, 0.812, 9.934], [3.877, 3.735, 7.926], [9.848, 10.388, 5.496], [5.556, 0.183, 8.067], [1.015, 0.283, 6.328], [9.203, 6.619, 10.206], [9.864, 3.637, 9.731], [0.593, 6.448, 0.159], [1.815, 2.417, 9.102], [3.07, 0.826, 2.032], [4.66, 9.177, 8.868], [11.049, 9.157, 0.26], [4.644, 11.022, 10.643], [9.095, 4.402, 7.336], [3.619, 3.634, 3.664], [10.881, 9.612, 8.61], [7.899, 10.649, 9.151], [1.598, 10.994, 10.808], [7.595, 5.045, 3.136], [5.106, 9.736, 2.154], [6.376, 4.505, 8.627], [9.367, 7.759, 1.809], [8.107, 8.871, 3.852], [0.887, 2.469, 1.024], [0.29, 4.564, 4.531], [1.043, 2.061, 3.631]], "Si": [[4.379, 10.787, 9.058], [1.4, 9.399, 11.0], [6.005, 6.859, 5.602], [9.44, 3.104, 8.248], [0.802, 8.535, 8.222], [8.407, 0.89, 9.662], [2.292, 3.774, 8.37]], "Y": [[5.844, 2.488, 7.955], [9.918, 2.293, 0.522], [7.986, 4.388, 5.169], [8.634, 5.772, 1.344], [0.9, 0.415, 2.24], [0.355, 2.564, 5.628], [6.333, 0.469, 1.185], [11.068, 5.565, 9.658], [2.709, 6.007, 0.41], [9.137, 8.887, 10.218], [3.696, 4.214, 5.741], [0.918, 6.29, 5.687], [6.133, 9.842, 4.069], [3.43, 8.379, 3.141], [0.619, 0.549, 8.63], [0.323, 7.625, 2.028]]}}, "structure_relaxed_by_dft": {"cubic_cell_side_angstrom": 11.137, "positions_angstrom": {"Hf": [[8.738, 8.636, 5.696], [8.976, 9.834, 2.29], [3.022, 0.069, 6.151], [0.914, 3.874, 2.644], [5.337, 4.475, 10.289], [0.553, 9.526, 5.041], [6.597, 9.382, 8.005], [3.698, 1.617, 3.57]], "La": [[8.16, 0.991, 5.195], [3.093, 1.889, 11.075], [3.524, 7.057, 8.09], [7.725, 6.231, 8.358], [5.342, 4.649, 2.531], [5.409, 8.386, 0.21]], "O": [[1.828, 8.525, 9.556], [10.537, 7.831, 5.545], [7.753, 9.735, 0.692], [4.493, 6.376, 10.082], [5.153, 2.482, 9.999], [5.346, 2.107, 2.485], [2.253, 8.62, 1.046], [6.711, 5.037, 0.415], [3.031, 6.22, 6.059], [3.842, 4.139, 0.556], [11.014, 9.637, 3.084], [10.441, 2.085, 7.525], [2.918, 0.032, 8.316], [7.492, 0.106, 3.022], [1.429, 4.11, 6.967], [10.22, 4.218, 1.767], [4.378, 6.837, 1.785], [0.486, 6.94, 7.954], [7.633, 6.716, 5.628], [1.491, 7.784, 4.069], [3.03, 1.987, 5.732], [5.705, 7.409, 7.09], [5.213, 7.843, 4.534], [4.674, 0.249, 4.847], [7.052, 9.928, 6.11], [2.129, 5.055, 9.364], [9.442, 2.705, 4.86], [8.443, 8.432, 7.711], [8.051, 2.068, 8.469], [6.92, 8.134, 9.653], [9.915, 0.527, 1.814], [1.736, 5.621, 2.312], [5.568, 5.278, 5.206], [2.382, 10.298, 4.382], [1.769, 8.889, 6.876], [7.734, 1.527, 11.065], [6.713, 2.738, 5.861], [9.908, 0.783, 9.932], [3.845, 3.753, 7.869], [9.815, 10.356, 5.446], [5.42, 0.17, 7.942], [1.014, 0.282, 6.31], [9.176, 6.609, 10.128], [9.846, 3.603, 9.717], [0.59, 6.412, 0.157], [1.767, 2.44, 9.075], [3.096, 0.712, 1.943], [4.605, 9.119, 8.815], [10.957, 9.091, 0.274], [4.632, 10.956, 10.595], [9.082, 4.408, 7.321], [3.405, 3.648, 3.589], [10.83, 9.566, 8.552], [7.749, 10.655, 9.14], [1.541, 10.936, 10.807], [7.581, 4.939, 3.084], [5.072, 9.684, 2.155], [6.314, 4.498, 8.535], [9.306, 7.673, 1.851], [8.043, 8.852, 3.823], [0.945, 2.434, 1.036], [0.436, 4.486, 4.503], [1.279, 1.952, 3.614]], "Si": [[4.313, 10.721, 9.023], [1.367, 9.33, 10.966], [5.967, 6.823, 5.556], [9.39, 3.092, 8.229], [0.832, 8.514, 8.173], [8.313, 0.92, 9.683], [2.269, 3.785, 8.338]], "Y": [[5.796, 2.47, 7.854], [9.914, 2.305, 0.591], [8.0, 4.38, 5.127], [8.636, 5.697, 1.322], [0.938, 0.312, 2.169], [0.422, 2.507, 5.607], [6.212, 0.513, 1.213], [11.02, 5.541, 9.596], [2.717, 6.019, 0.391], [9.079, 8.875, 10.111], [3.634, 4.22, 5.674], [0.911, 6.251, 5.674], [6.078, 9.85, 4.061], [3.423, 8.296, 3.128], [0.572, 0.558, 8.616], [0.309, 7.541, 2.055]]}}, "run_times": ["melt and quench on the learned potential PET-MAD-S 1.6 (with VASP's single points, to correct its pressure), 6 runs (100 to 103 atoms): 6,099 to 10,372 s each on 4 vCPUs (AMD EPYC).", "r²SCAN+rVV10 relaxation in VASP, 6 runs (100 to 103 atoms): 522 to 2,539 s each on 16 vCPUs (AMD EPYC, Intel Xeon).", "r²SCAN response to a field in VASP, 4 runs (100 to 103 atoms): 2,263 to 3,492 s each on 16 vCPUs (AMD EPYC).", "r²SCAN+rVV10 force constants in VASP, 4 runs (100 to 103 atoms): 543 to 1,047 s each on 16 vCPUs (AMD EPYC, Intel Xeon).", "r²SCAN+rVV10 elastic constants in VASP, 6 runs (100 to 103 atoms): 974 to 1,623 s each on 16 vCPUs (AMD EPYC, Intel Xeon).", "HSE06 levels in VASP, 4 runs (100 to 103 atoms): 286 to 429 s each on 16 vCPUs (AMD EPYC).", "r²SCAN optical spectrum in VASP, 4 runs (100 to 103 atoms): 834 to 1,106 s each on 16 vCPUs (AMD EPYC)."]}